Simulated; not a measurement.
{"formula": "SrCaMgP2", "space_group": "Cmc2_1", "property": "Seebeck coefficient against doping and temperature", "of": {"carriers": "electrons"}, "method": {"name": "Boltzmann equation at a constant relaxation time, on HSE06's bands with spin–orbit coupling, as our own script fitted them to its levels and r²SCAN's", "program": "The DFT code and BoltzTraP2 26.3.1", "known_error": "In our only tests with gaps over 1 eV in r²SCAN, on three oxides and TiCoSb, whose gaps reach 2.2 eV, it fell short of all 14 measured coefficients, typically by a third. Our checks add no k-points between the lines that a note describes, so a value can occasionally be off by several times what they show, above all where many bands cross near an edge, as in a supercell."}, "notes": ["Each mass is that of one parabolic band with as many electrons and the same conductivity or Seebeck coefficient.", "The values without an axis are for grains of all orientations side by side.", "While one sign of carrier conducts, the coefficient depends on how the relaxation time changes with energy, and not on its length. The second set of values has scattering in proportion to the density of states, which in doped crystals missed measurements by more, nearly always falling short, and sometimes had the wrong sign.", "Doping only moves the Fermi level in the static crystal's bands, which is crude at 10²¹ per cm³. Phonon drag and polarons are left out, and whether the crystal can be so doped or so heated isn't calculated.", "The remaining notes are on the crystal's structure and ground state.", "The gap in r²SCAN+rVV10 is typically 20 to 30% too narrow, by our tests."], "caution": "Some of these results are doubtful; see the notes after them.", "values": {"net_doping_per_cm3": [1e+18, 1e+19, 1e+20, 1e+21], "seebeck_coefficient_microvolt_per_K": {"300 K": [-394, -204, -64, null], "600 K": [-486, -290, -121, -50], "900 K": [-546, -349, -171, -73]}, "seebeck_coefficient_with_scattering_by_density_of_states_microvolt_per_K": {"300 K": [-349, -162, -36, null], "600 K": [-434, -239, -74, 15], "900 K": [-483, -287, -106, 15]}, "seebeck_coefficient_by_axis_microvolt_per_K": {"a": {"300 K": [-394, -204, -64, null], "600 K": [-485, -290, -120, -48], "900 K": [-544, -348, -168, -69]}, "b": {"300 K": [-395, -205, -65, null], "600 K": [-486, -291, -121, -6], "900 K": [-542, -345, -162, -27]}, "c": {"300 K": [-394, -204, -64, null], "600 K": [-486, -292, -126, -75], "900 K": [-556, -361, -188, -102]}}, "conductivity_over_relaxation_time_1e18_per_ohm_m_s": {"300 K": [0.079, 0.78, 7.1, null], "600 K": [0.074, 0.74, 6.9, 43], "900 K": [0.069, 0.68, 6.4, 41]}, "conductivity_over_relaxation_time_by_axis_1e18_per_ohm_m_s": {"a": {"300 K": [0.16, 1.6, 15, null], "600 K": [0.16, 1.5, 14, 85], "900 K": [0.14, 1.4, 13, 81]}, "b": {"300 K": [0.033, 0.33, 3.0, null], "600 K": [0.031, 0.31, 2.9, 14], "900 K": [0.029, 0.29, 2.7, 13]}, "c": {"300 K": [0.038, 0.38, 3.4, null], "600 K": [0.036, 0.36, 3.3, 32], "900 K": [0.034, 0.34, 3.3, 30]}}, "undoped_seebeck_coefficient_microvolt_per_K": {"900 K": -360}, "undoped_seebeck_coefficient_with_scattering_by_density_of_states_microvolt_per_K": {"900 K": -695}, "undoped_seebeck_coefficient_by_axis_microvolt_per_K": {"a": {"900 K": -846}, "b": {"900 K": -340}, "c": {"900 K": 414}}, "undoped_conductivity_over_relaxation_time_1e18_per_ohm_m_s": {"900 K": 9e-05}, "undoped_conductivity_over_relaxation_time_by_axis_1e18_per_ohm_m_s": {"a": {"900 K": 0.00014}, "b": {"900 K": 3.8e-05}, "c": {"900 K": 8.9e-05}}, "undoped_carriers_of_each_sign_per_cm3": {"900 K": 870000000000000.0}, "fermi_level_above_the_conduction_band_bottom_eV": {"300 K": [-0.05, 0.02, 0.16, null], "600 K": [-0.16, -0.04, 0.14, 0.5], "900 K": [-0.3, -0.11, 0.11, 0.48]}, "conductivity_mass_in_electron_masses": {"300 K": [0.36, 0.36, 0.4, null], "600 K": [0.38, 0.38, 0.41, 0.65], "900 K": [0.41, 0.41, 0.44, 0.68]}, "seebeck_mass_in_electron_masses": {"300 K": [0.46, 0.46, 0.47, null], "600 K": [0.47, 0.47, 0.49, 0.84], "900 K": [0.5, 0.5, 0.53, 0.84]}, "highest_power_factor_over_relaxation_time_1e10_W_per_m_K2_s": {"300 K": 3.6, "600 K": 11, "900 K": 22}, "doping_at_that_power_factor_per_cm3": {"300 K": 3e+19, "600 K": 7e+20, "900 K": 7e+20}, "seebeck_coefficient_at_that_power_factor_microvolt_per_K": {"300 K": -135, "600 K": -56, "900 K": -82}, "with_a_coefficient_of_at_least_100_microvolt_per_K": {"highest_power_factor_over_relaxation_time_1e10_W_per_m_K2_s": {"600 K": 10, "900 K": 22}, "doping_at_that_power_factor_per_cm3": {"600 K": 9e+19, "900 K": 4e+20}, "seebeck_coefficient_at_that_power_factor_microvolt_per_K": {"600 K": -128, "900 K": -101}}, "gap_of_these_bands_eV": 1.76}, "structure": {"cell": {"a": 4.263, "b": 16.576, "c": 6.967}, "sites": [["Sr", "4a", 0, 0.2002, 0], ["Ca", "4a", 0, 0.0303, 0.3127], ["Mg", "4a", 0, 0.4048, 0.1521], ["P", "4a", 0, 0.1683, 0.5574], ["P", "4a", 0, 0.4431, 0.5201]], "relaxed_in": "r²SCAN+rVV10", "starting_structure": "a calculated one from the Open Quantum Materials Database"}, "ground_state": {"method": "r²SCAN+rVV10", "program": "dft", "energy_above_hull_meV_per_atom": 0, "magnetic_order": "none"}, "notes_on_the_results": {"notes": ["The bands are r²SCAN's, corrected by a fit to HSE06's own levels at 42 k-points. Near the edges the fit misses a point that is left out of it by about 2 meV, on average.", "The bands have a gap of 1.76 eV, against a gap of 1.44 eV in r²SCAN with spin–orbit coupling.", "Within 0.3 eV of their bottom, the conduction bands have minima at the zone-boundary point k = (0, 1, 0) (one valley). Here k is in the reciprocal axes of the conventional cell. Valleys with a barrier of under 15 meV between them count as one. Where two bands cross, the interpolation can make the crossing look like a valley.", "The sums count the calculated bands' states within 1.2 eV of the band edges, with BoltzTraP2's limit on the Fermi function's argument (fd._FD_XMAX) set to 60. For the second set, our script finds the mean squared velocity at each energy in bins of 0.005 meV, on up to eight randomly shifted k-meshes.", "BoltzTraP2 interpolated the bands from 342 k-points that symmetry leaves distinct, and misses further points near the edges by about 1 meV. The crystal's lattice planes lie up to 8.3 Å apart, so each k-point near a band edge was put on a line of 12 across the zone, at right angles to those planes. As a check, the sums were repeated with lines of half as many, and with a Fourier series that is smoother from one line to the next, each time with other random shifts. That changes the given tables of Seebeck coefficients and conductivities by 3% or less, with a coefficient's size taken as at least 86 μV/K and at most 500.", "The undoped values hang on the gap, and the coefficient above all on the assumption that electrons and holes have the same relaxation time. At 900 K they hold only for a perfect crystal, since a real one's defects can outnumber so few carriers. At 300 and 600 K so few carriers cross the gap that they aren't given.", "A null Seebeck coefficient at one doping is where the Fermi level would lie over 0.5 eV beyond the gap, which wasn't calculated.", "The highest power factor is sought among the dopings of 10¹⁷ to 10²¹ per cm³ that give the coefficient the carriers' own sign, and leave the Fermi level within 0.5 eV of the gap. At 600 and 900 K its coefficient is under 100 μV/K in size, so the carriers' own conduction of heat would leave a poor thermoelectric."]}, "run_times": {"this_property": ["r²SCAN single point, 2 runs (10 atoms): 13 s (48 k-points) and 24 s (162 k-points) on 4 vCPUs (AMD EPYC).", "r²SCAN single point with band energies, 3 runs (10 atoms, 48 k-points): from 13 s (bands at 8 k-points) to 26 s (bands at 67 k-points) on 4 vCPUs (AMD EPYC), summing to 52 s.", "r²SCAN+SOC single point with band energies, 5 runs (10 atoms, 48 k-points): from 10 s (bands at 12 k-points) to 33 s (bands at 86 k-points) on 16 vCPUs (AMD EPYC), summing to 1.8 min.", "Gaussian-process model of a hybrid's correction to the bands, 3 runs: 1 to 2 s each on 4 vCPUs (Intel Xeon), summing to 5 s.", "HSE06+SOC single point with band energies, 2 runs (10 atoms, 36 k-points, light settings): 1.7 min (bands at 12 k-points) and 2.4 min (bands at 18 k-points) on 16 vCPUs (AMD EPYC).", "r²SCAN+SOC single point with band energies (10 atoms, 48 k-points, bands at 169 k-points): 2.2 min on 16 vCPUs (Intel Xeon).", "BoltzTraP2, band interpolation and Boltzmann transport, 3 runs (10 atoms, 18 bands): from 17 s to 38 s (both of those: 342 irreducible k-points) on 4 vCPUs (Intel Xeon), summing to 75 s.", "BoltzTraP2, band interpolation and search for valleys (10 atoms, 18 bands, 179 irreducible k-points): 3 s on 4 vCPUs (Intel Xeon).", "Together these used 2.4 vCPU-hours."]}}